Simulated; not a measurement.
{"formula": "Ba3Al2Ge3", "space_group": "Cmcm", "property": "relaxed structure and formation energy", "method": {"name": "r²SCAN", "program": "dft", "known_error": "On alloys and other crystals with few anions or none in our tests, it missed measured formation enthalpies by 0.05 eV per atom and volumes by 1.5% on average. Its competing phases and elements may have used any of our builds. Put on one zero, their energies agreed within 0.13 meV per atom in nine of ten, but about one magnetic run in fifty ended in another state."}, "notes": ["A learned potential took the relaxation's first steps, and DFT finished it. No distortion of lower symmetry was looked for, except any that an order of spins or orbitals brings, so the crystal may be unstable against one.", "The hull is built from a list of measured and predicted phases of these elements, in the same method. Most of those were relaxed by a learned potential and then loosely by DFT, which in a few left the potential's cell as it was.", "The states at the Fermi level are averaged over about 0.1 eV.", "A label such as Ba1 counts that element's sites, in the structure's order.", "The formation energy is relative to bcc Ba, fcc Al and diamond Ge.", "Our list of phases has no other structure of this formula, so none was compared."], "structure": {"cell": {"a": 4.617, "b": 13.083, "c": 15.368}, "sites": [["Ba", "4c", 0, 0.1463, 0.25], ["Ba", "8f", 0, 0.4281, 0.1038], ["Al", "8f", 0, 0.265, 0.5944], ["Ge", "4c", 0, 0.8321, 0.25], ["Ge", "8f", 0, 0.154, 0.0451]], "relaxed_in": "r²SCAN", "before_relaxation": {"source": "a calculated one from the Alexandria database", "space_group": "Cmcm", "cell": {"a": 4.665, "b": 13.066, "c": 15.458}, "sites": [["Ba", "4c", 0, 0.1436, 0.25], ["Ba", "8f", 0, 0.4267, 0.1046], ["Al", "8f", 0, 0.2673, 0.5969], ["Ge", "4c", 0, 0.8341, 0.25], ["Ge", "8f", 0, 0.1547, 0.0437]]}}, "values": {"formation_energy_eV_per_atom": -0.588, "energy_above_hull_meV_per_atom": 22, "cohesive_energy_eV_per_atom": 3.7, "band_gap_eV": 0.0, "states_at_fermi_level_per_eV_per_atom": 0.18, "unenhanced_sommerfeld_coefficient_mJ_per_K2_per_mol_of_atoms": 0.42, "density_g_per_cm3": 4.89, "volume_Å3_per_atom": 29.01, "magnetic_order": "none", "dimensions_of_bonding": 3, "is_polar": false, "nearest_neighbours_Å": {"Al–Ge": 2.59, "Ba–Ge": 3.15}, "neighbours": {"Ba1": "4 Ge (2 at 3.15 and 2 at 3.35 Å), 4 Al at 3.52 Å and 6 Ba (4 at 4.30 and 2 at 4.32 Å) [1 more Ge at 4.11 Å]", "Ba2": "7 Ge at 3.42 to 3.86 Å, 4 Al (2 at 3.43, 1 at 3.72 and 1 at 4.02 Å) and 4 Ba (1 at 3.70, 2 at 4.30 and 1 at 4.32 Å)", "Al": "4 Ge (1 at 2.59, 2 at 2.65 and 1 at 2.71 Å), 6 Ba at 3.43 to 4.02 Å and 2 Al at 3.73 Å", "Ge1": "2 Al at 2.71 Å (124° apart) and 6 Ba (2 at 3.35 and 4 at 3.46 Å) [1 more Ba at 4.11 Å]", "Ge2": "3 Al (1 at 2.59 and 2 at 2.65 Å), 6 Ba at 3.15 to 3.86 Å and 2 Ge at 3.68 Å"}, "lowest_mixture_of_other_formulas": [{"formula": "BaAlGe", "space_group": "P6_3/mmc", "share_of_atoms": 0.75, "formation_energy_eV_per_atom": -0.574, "structure_is_by_analogy": true}, {"formula": "BaGe", "space_group": "Cmcm", "share_of_atoms": 0.25, "formation_energy_eV_per_atom": -0.719, "structure_is_from": "the Materials Project"}], "energy_above_that_mixture_meV_per_atom": 22}, "notes_on_the_results": {"notes": ["The relaxed crystal is itself among the listed phases, one from Alexandria.", "No moments survive from a start with parallel spins.", "It has no gap, as the valence and conduction bands overlap, by at least 0.34 eV."]}, "run_times": {"relaxation_and_ground_state": ["The learned potential PET-MAD, first guess at the structure, which DFT may not use (16 atoms): 24 s on 4 vCPUs (AMD EPYC).", "r²SCAN single point, 4 runs (16 atoms): from 18 s (24 k-points, spin-polarised) to 95 s (80 k-points, spin-polarised, light settings) on 4 vCPUs, summing to 2.5 min.", "r²SCAN relaxation (16 atoms, 96 k-points, 6 steps): 94 s on 4 vCPUs (Intel Xeon Platinum 8375C).", "r²SCAN single point with band energies, 3 runs (16 atoms, 96 k-points): from 17 s (bands at 22 k-points) to 59 s (bands at 118 k-points) on 4 vCPUs (Intel Xeon 6975P-C), summing to 1.7 min.", "Together these used 25 vCPU-minutes."]}}